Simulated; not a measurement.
{"formula": "HgInVCl6", "space_group": "C2", "property": "magnetic ordering temperature, exchange couplings and magnons", "method": {"name": "r²SCAN+U+rVV10 (U = 1 eV on V) fit to collinear orders' energies, with a classical Monte Carlo", "program": "The DFT code and UppASD 6.0.2", "known_error": "On oxides and fluorides with a U it was mostly too low, and came within a quarter of the measured ordering temperature for 7 of 9 in our first test but only 1 of 11 in a second, where it gave 0.1 to 2 times the measured one, and it was far too high for a ferromagnetic iodide."}, "notes": ["These values belong to the calculated collinear order, which may well not be the real one, and another order would have others.", "The couplings are from the energies of collinear orders, with the relaxed crystal held. 11 runs were made, in cells of up to 36 atoms. The k-meshes have 20 to 36 points.", "The Curie–Weiss temperature is much rougher than an ordering temperature, and can have the wrong sign where couplings compete.", "With the same couplings, quantum spins S would have mean-field and Curie–Weiss temperatures (S + 1)/S times as large as these classical ones.", "With a U the couplings and magnons may still be too strong. Classical spins order too low, which can hide that in the temperature.", "The values leave out spin–orbit coupling.", "The remaining notes are on the crystal's structure and ground state.", "In our tests on five chlorides and bromides, the gap in r²SCAN with a U was up to 1.5 eV too narrow.", "r²SCAN+U+rVV10 can choose the wrong magnetic order, or give one to a crystal that really has none.", "With a U, an order of the d orbitals can distort a crystal far more than it really does."], "caution": "Some of these results are doubtful; see the notes after them.", "values": {"neel_temperature_K": null}, "structure": {"cell": {"a": 6.295, "b": 10.856, "c": 8.347, "beta": 90.68}, "sites": [["Hg", "2a", 0, 0, 0], ["In", "2b", 0, 0.3317, 0.5], ["V", "2b", 0, 0.6671, 0.5], ["Cl", "4c", 0.1368, 0.5065, 0.6708], ["Cl", "4c", 0.1685, 0.8145, 0.6692], ["Cl", "4c", 0.1906, 0.1729, 0.6672]], "relaxed_in": "r²SCAN+U+rVV10 (U = 1 eV on V)", "starting_structure": "a calculated one from the Alexandria database"}, "ground_state": {"method": "r²SCAN+U+rVV10", "program": "dft", "energy_above_hull_meV_per_atom": 116, "magnetic_order": "antiferromagnetic", "kind_of_order_is_decided_in_this_method": false}, "notes_on_the_results": {"notes": ["The fit is too poor for any of the figures below to be given as a value. Such a misfit comes from couplings of more than two spins, from orbitals that are filled differently in different orders, or from longer couplings than could be fitted.", "They are fitted to E = −Σ J e·e over pairs of unit vectors, so a positive J favours parallel spins. There are 4 couplings, out to 8.3 Å, which take in those of longer bonds. The fit misses the energies by 0.05 meV per spin, where those energies span 0.85 meV per spin. The spins are V 2.0 μB, by the orders' net moments.", "The chief couplings in meV, each with the first atom's number of such neighbours and how their spins lie: V–V −0.08 (4 at 6.27 Å, half opposed), −0.25 (2 at 6.30 Å, opposed), +0.07 (2 at 8.35 Å, parallel).", "All of one atom's couplings add up to: V +0.64 meV. In such a sum each counts as positive where it favours this order. In the model, parallel spins lie 0.67 meV per spin above this order, with the structure held.", "Cooled in UppASD, the model ends in a spiral or canted state, 0.01 meV per spin below this order. That gain is 3.6% of the cooled state's energy. In that state the V–V pairs at 6.27 Å that are parallel in this order have a mean cosine of −0.14, and the V–V pairs at 6.27 Å that are opposed in this order have a mean cosine of −0.19. The gain is under twice what the fit misses its own energies by, so it doesn't show which state is really lower.", "In a classical Monte Carlo (UppASD) the cooled state orders at 1.2 K, against 2.6 K in mean field. That state isn't the collinear order that was calculated. The Curie–Weiss temperature is −2.7 K for these classical spins.", "The remaining notes are on the crystal's structure and ground state.", "The crystal's relaxation began in space group P312 with 9 atoms in the primitive cell, and didn't keep that symmetry.", "The magnetic order is undecided, since the lowest states are too close to rank with confidence.", "The gap depends on the order: in r²SCAN+U+rVV10 and on the same k-points, another state, with a net moment of 2.0 μB per formula unit, has a gap that is 0.11 eV narrower."]}, "run_times": {"this_property": ["r²SCAN+U+rVV10 single point, 11 runs (spin-polarised): from 24 s (18 atoms, 36 k-points) to 2.4 min (36 atoms, 3×3×3 k-mesh) on 16 vCPUs (Intel Xeon), summing to 16 min.", "UppASD, classical Heisenberg Monte Carlo temperature scan with the model's ground state (2 spins and 8 couplings per cell, supercells of some thousands of spins): 31 s on 16 vCPUs (AMD EPYC).", "Together these used 4.3 vCPU-hours."]}}